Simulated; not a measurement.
{"material": "amorphous SiO₂/largely crystalline HfO₂ with an oxide layer of 50% B and 50% Ba, at 10.9×10¹⁴ cations/cm²", "family": "thinner and thicker dipole layers between amorphous silica and largely crystalline hafnia", "design": {"dopant": "B", "codopant": "Ba", "share": 50, "cations": 12}, "added_cations_1e14_per_cm2": {"B": 5.44, "Ba": 5.44}, "method": "Learned potentials made this structure. NEP89 quenched the two films, and PET-MAD relaxed them, and then, with every mass set to 25 u, melted the middle of the stack at 5000 K, held it at 3200 K for 4.5 ps, cooled it to 1400 K in 9 ps and then to 100 K, and relaxed it. r²SCAN at 500 eV (PAW, Γ point, dipole correction) then relaxed it for up to 12 steps, towards 0.12 eV/Å. Atoms tagged 0 stayed where the potentials put them, and those tagged 2 moved as one body. The undoped stacks' and crystalline oxides' values were calculated beforehand in the DFT code, with the same PAW files. A threshold shift is the vacuum step of a blank, which is the same stack with a layer of HfO₂, less this stack's. The blank's layer has as many cations as this one. What HSE06 adds to the blank is taken from a blank with eight. No cell was tested for whether bonds still join the silica to the hafnia.", "check_against_measurements": "At this dose the method failed its check. With La, Al and Y, mean shifts from the blank were 0.37 V off, where predicting no shift gives 0.29, though the three came out in the measured order. From the stack with no layer, which wasn't the check's zero, they were 0.20 V off. The measured values were interpolated or scaled from other doses, and the other elements and quantities are unchecked at this one. No measured shift was compared for B. No measured shift was compared for Ba.", "limits": "There is no silicon channel, gate metal or fixed charge, and the layer was put at the interface by hand. The potentials have no explicit long-range electrostatics. PET-MAD's energies favour large dipoles more than r²SCAN's do, so it probably exaggerates differences between layers. The slab's free faces can set its gap. The melt's height is fixed by an assumed volume for each oxide, which the added thickness mostly repeats.", "note": "This is one small glass. Its step scatters from glass to glass by 0.6 to 1.2 V, depending on the layer, so only the mean of many is a prediction. A state's shares are as the DFT code divides it among the atoms, and another division would give other shares.", "zero_of_the_shifts": "The blank only adds HfO₂ to HfO₂, which should shift nothing, yet its vacuum step lies 0.41 ± 0.05 V from that of the stack with no layer, for an unknown cause. So the zero of these shifts is unsure by about that much, and those from the blank were mostly more negative than the measured ones.", "threshold_shift_of_all_cells_V": {"mean": -1.171, "standard_error": 0.091, "cells": 126, "mean_from_the_stack_with_no_layer": -0.758}, "r2SCAN": {"vacuum_step_hafnia_less_silica_eV": -0.588, "slab_gap_eV": 4.13, "highest_filled_state_shares": {"O": 0.95, "Si": 0.01, "Hf": 0.02, "B": 0.0, "Ba": 0.01}, "lowest_empty_state_shares": {"O": 0.4, "Si": 0.0, "Hf": 0.6, "B": 0.0, "Ba": 0.0}, "threshold_shift_V": -1.129, "largest_force_left_eV_per_angstrom": 2.072, "dopants": {"B": {"effective_coordination_number": 2.85, "oxygen_bond_angstrom": 1.368, "share_of_its_oxygens_on_Si": 0.39, "share_of_its_oxygens_on_Hf": 0.44}, "Ba": {"effective_coordination_number": 5.7, "oxygen_bond_angstrom": 2.718, "share_of_its_oxygens_on_Si": 0.59, "share_of_its_oxygens_on_Hf": 0.37}}, "Si_O_Si_bridges": 40, "oxygens_on_one_Si": 16, "O_O_bonds": 0}, "structure_from_the_learned_potentials": {"cell_angstrom": [10.5, 10.5, 30.0], "elements": "O O Si O O O O O O Si Si Si Si O O Si O Si O O O Si Si O O Si O O Si O O O O Si O Si Si O O Si O O O O O O O O Si O O O Si O O O O Si Si Si Si O Si Si O O O O O Si O O Hf O O Hf O Hf Hf O O O Hf Hf O O Hf O Hf O Hf O O O Hf O Hf O O O O O Hf O O O O O O O O O O O O O O O O Hf O O Hf Hf O O O Hf O O Hf Hf O O O Hf O O Hf Hf O Hf Hf Hf O O O O O O B B B O Ba B O O Ba O B Ba B Ba O O O Ba O Ba O", "tags": "110010010100100011101110111010101001111001101001011001010110000100111010212121212121211122222212111112212222111211112111111211222211222212212122111111111111111111111111111", "positions_angstrom": [[0.078, 8.147, 12.343], [4.418, 8.236, 9.705], [0.344, 5.976, 5.989], [9.718, 9.804, 5.178], [2.655, 4.622, 8.844], [4.152, 6.838, 7.676], [7.251, 0.693, 5.062], [9.222, 3.779, 10.059], [0.529, 8.757, 7.296], [7.24, 10.406, 11.122], [0.458, 9.596, 8.668], [3.5, 6.407, 6.249], [4.038, 5.738, 13.259], [6.832, 5.11, 6.539], [0.654, 3.058, 7.721], [5.507, 4.121, 6.408], [7.002, 10.407, 9.525], [9.837, 9.248, 11.504], [7.817, 5.563, 8.93], [6.113, 8.684, 7.682], [3.002, 2.103, 8.388], [3.818, 3.458, 8.826], [8.032, 4.881, 10.421], [4.323, 5.068, 5.792], [1.764, 0.353, 19.141], [4.518, 0.578, 12.061], [6.965, 9.822, 15.361], [5.189, 3.599, 7.916], [1.394, 1.97, 8.624], [5.562, 2.706, 5.536], [4.949, 4.376, 12.882], [8.28, 10.356, 7.265], [10.263, 0.232, 12.107], [6.818, 10.139, 7.948], [4.544, 0.043, 5.146], [5.329, 3.559, 11.517], [6.08, 9.918, 16.697], [4.059, 6.45, 11.737], [6.167, 6.254, 16.798], [5.759, 1.071, 5.699], [3.595, 9.379, 7.296], [4.805, 6.778, 14.201], [4.2, 3.522, 10.381], [9.48, 6.137, 6.919], [5.319, 2.015, 12.023], [8.721, 3.647, 7.269], [3.735, 7.748, 5.287], [1.911, 9.539, 9.518], [0.486, 8.895, 5.662], [10.162, 2.885, 12.261], [9.913, 9.21, 9.827], [1.92, 6.02, 6.467], [4.563, 8.34, 8.1], [6.7, 4.008, 10.835], [1.916, 9.595, 5.217], [2.193, 6.645, 9.964], [0.292, 7.362, 5.093], [3.381, 7.454, 10.706], [9.305, 1.477, 12.619], [8.717, 0.44, 5.794], [3.476, 9.358, 5.668], [0.119, 4.393, 5.51], [10.071, 3.192, 6.504], [0.101, 3.387, 10.767], [9.642, 1.796, 5.792], [0.574, 0.648, 8.292], [5.806, 10.076, 11.816], [3.408, 0.438, 10.843], [1.04, 2.241, 10.171], [8.234, 5.179, 7.406], [8.179, 9.183, 11.668], [5.866, 0.78, 7.295], [6.732, 5.851, 23.412], [8.111, 7.89, 20.097], [4.983, 6.964, 23.12], [6.834, 7.099, 18.721], [6.731, 4.478, 24.884], [5.138, 4.341, 20.692], [1.485, 3.187, 24.512], [4.724, 0.351, 19.369], [3.234, 4.478, 24.882], [6.425, 8.841, 17.831], [8.483, 8.437, 24.507], [3.135, 1.794, 19.677], [1.486, 9.692, 22.925], [3.663, 6.149, 17.099], [8.404, 4.32, 20.766], [8.313, 5.491, 19.172], [3.232, 5.851, 23.409], [3.232, 9.728, 24.883], [10.233, 0.604, 23.407], [10.233, 4.48, 24.884], [3.233, 2.037, 24.938], [6.733, 7.287, 24.936], [1.442, 9.684, 20.753], [1.484, 4.442, 22.928], [3.467, 6.969, 19.402], [10.216, 5.52, 21.176], [4.844, 2.877, 18.85], [3.345, 3.256, 21.012], [9.221, 6.673, 15.308], [8.481, 4.442, 22.929], [8.483, 3.187, 24.511], [9.73, 3.095, 19.882], [10.233, 2.039, 24.936], [3.232, 7.286, 24.934], [4.983, 1.716, 23.121], [10.233, 7.29, 24.935], [6.683, 0.07, 21.14], [1.488, 3.155, 19.325], [1.566, 6.021, 19.386], [8.481, 9.692, 22.924], [0.018, 8.532, 19.992], [10.284, 0.273, 21.345], [6.813, 2.992, 20.452], [3.017, 8.387, 20.918], [8.482, 6.966, 23.12], [3.338, 5.707, 21.23], [2.852, 8.454, 18.284], [6.569, 1.287, 19.299], [3.254, 1.823, 17.534], [6.726, 5.461, 21.359], [9.989, 6.73, 19.176], [6.733, 0.601, 23.411], [8.773, 7.492, 17.583], [6.437, 0.964, 17.295], [10.232, 9.73, 24.877], [1.484, 8.437, 24.508], [4.983, 9.689, 22.926], [1.484, 1.718, 23.121], [8.655, 9.695, 20.688], [1.645, 4.591, 20.808], [4.984, 4.44, 22.926], [6.734, 2.037, 24.937], [6.734, 9.728, 24.882], [4.984, 8.435, 24.51], [5.123, 5.638, 19.209], [8.483, 1.718, 23.12], [3.233, 0.601, 23.412], [2.788, 10.187, 17.385], [1.483, 6.967, 23.119], [4.761, 9.522, 20.883], [10.232, 5.852, 23.412], [4.984, 3.186, 24.509], [2.557, 5.431, 13.817], [1.067, 4.735, 10.718], [4.48, 9.928, 16.32], [0.044, 6.097, 17.266], [2.815, 8.759, 11.532], [3.963, 0.381, 13.522], [1.988, 5.297, 9.834], [9.478, 6.734, 16.612], [0.124, 2.873, 18.854], [4.66, 3.413, 16.433], [9.47, 0.373, 16.446], [2.666, 9.812, 10.604], [1.431, 9.972, 16.091], [10.445, 2.578, 17.585], [5.985, 1.878, 14.689], [3.162, 0.466, 21.326], [4.908, 6.08, 16.825], [2.757, 8.749, 14.216], [4.348, 2.727, 17.501], [1.898, 4.335, 16.419], [8.854, 1.539, 14.138], [8.4, 5.834, 11.627], [8.346, 0.399, 19.17], [7.174, 7.634, 13.895], [5.328, 7.925, 19.945], [10.472, 5.82, 13.113], [7.972, 1.278, 11.625]]}, "structure_after_r2SCAN": {"cell_angstrom": [10.5, 10.5, 30.0], "elements": "O O Si O O O O O O Si Si Si Si O O Si O Si O O O Si Si O O Si O O Si O O O O Si O Si Si O O Si O O O O O O O O Si O O O Si O O O O Si Si Si Si O Si Si O O O O O Si O O Hf O O Hf O Hf Hf O O O Hf Hf O O Hf O Hf O Hf O O O Hf O Hf O O O O O Hf O O O O O O O O O O O O O O O O Hf O O Hf Hf O O O Hf O O Hf Hf O O O Hf O O Hf Hf O Hf Hf Hf O O O O O O B B B O Ba B O O Ba O B Ba B Ba O O O Ba O Ba O", "tags": "110010010100100011101110111010101001111001101001011001010110000100111010212121212121211122222212111112212222111211112111111211222211222212212122111111111111111111111111111", "positions_angstrom": [[-0.027, 8.065, 12.238], [4.517, 8.234, 9.723], [0.344, 5.976, 5.989], [9.718, 9.804, 5.178], [2.635, 4.619, 8.758], [4.152, 6.838, 7.676], [7.251, 0.693, 5.062], [9.247, 3.717, 9.959], [0.529, 8.757, 7.296], [7.192, 10.397, 11.125], [0.458, 9.596, 8.668], [3.5, 6.407, 6.249], [4.281, 5.674, 13.345], [6.832, 5.11, 6.539], [0.654, 3.058, 7.721], [5.507, 4.121, 6.408], [6.981, 10.442, 9.522], [9.78, 9.205, 11.421], [7.847, 5.57, 8.929], [6.113, 8.684, 7.682], [3.028, 2.099, 8.358], [3.812, 3.474, 8.795], [8.078, 4.816, 10.38], [4.323, 5.068, 5.792], [2.137, 0.424, 18.897], [4.466, 0.59, 12.023], [7.195, 9.777, 15.032], [5.189, 3.599, 7.916], [1.419, 1.963, 8.596], [5.562, 2.706, 5.536], [5.133, 4.385, 12.792], [8.28, 10.356, 7.265], [10.248, 0.185, 11.996], [6.818, 10.139, 7.948], [4.544, 0.043, 5.146], [5.376, 3.54, 11.411], [6.451, 9.905, 16.452], [4.495, 6.798, 12.089], [6.512, 6.537, 16.43], [5.759, 1.071, 5.699], [3.595, 9.379, 7.296], [5.062, 6.408, 14.602], [4.17, 3.659, 10.36], [9.48, 6.137, 6.919], [5.277, 2.008, 11.883], [8.721, 3.647, 7.269], [3.735, 7.748, 5.287], [1.869, 9.447, 9.548], [0.486, 8.895, 5.662], [10.179, 2.846, 12.173], [9.852, 9.198, 9.754], [1.92, 6.02, 6.467], [4.563, 8.34, 8.1], [6.738, 3.916, 10.693], [1.916, 9.595, 5.217], [2.57, 6.439, 10.295], [0.292, 7.362, 5.093], [3.646, 7.478, 10.877], [9.354, 1.439, 12.566], [8.717, 0.44, 5.794], [3.476, 9.358, 5.668], [0.119, 4.393, 5.51], [10.071, 3.192, 6.504], [0.114, 3.345, 10.688], [9.642, 1.796, 5.792], [0.574, 0.648, 8.292], [5.752, 10.077, 11.798], [3.362, 0.416, 10.796], [1.104, 2.217, 10.147], [8.234, 5.179, 7.406], [8.129, 9.158, 11.609], [5.866, 0.78, 7.295], [7.206, 5.766, 23.09], [8.556, 7.823, 19.797], [5.457, 6.88, 22.799], [7.24, 7.063, 18.354], [7.205, 4.393, 24.562], [5.593, 4.316, 20.352], [1.958, 3.103, 24.19], [5.154, 0.314, 19.079], [3.708, 4.394, 24.561], [6.994, 8.962, 17.624], [8.957, 8.353, 24.186], [3.588, 1.766, 19.433], [1.96, 9.608, 22.604], [4.087, 6.4, 16.767], [8.852, 4.269, 20.444], [8.753, 5.43, 18.839], [3.706, 5.766, 23.088], [3.706, 9.643, 24.562], [10.707, 0.52, 23.086], [10.707, 4.396, 24.563], [3.707, 1.953, 24.617], [7.207, 7.203, 24.615], [1.927, 9.586, 20.403], [1.958, 4.357, 22.606], [3.906, 6.929, 19.008], [10.676, 5.481, 20.846], [5.28, 2.851, 18.59], [3.794, 3.22, 20.746], [9.544, 6.617, 15.066], [8.955, 4.358, 22.607], [8.957, 3.102, 24.19], [10.174, 3.011, 19.615], [10.707, 1.955, 24.614], [3.706, 7.202, 24.613], [5.457, 1.631, 22.8], [10.707, 7.206, 24.614], [7.141, 0.001, 20.819], [1.933, 3.131, 19.043], [2.025, 5.953, 19.038], [8.955, 9.607, 22.602], [0.444, 8.493, 19.667], [10.766, 0.174, 21.038], [7.277, 2.937, 20.134], [3.504, 8.308, 20.673], [8.956, 6.882, 22.799], [3.825, 5.662, 20.869], [3.061, 8.543, 18.177], [7.015, 1.226, 19.012], [3.689, 1.816, 17.267], [7.182, 5.404, 21.037], [10.407, 6.697, 18.897], [7.206, 0.517, 23.09], [9.199, 7.488, 17.304], [6.816, 0.974, 16.981], [10.706, 9.646, 24.556], [1.958, 8.353, 24.186], [5.456, 9.604, 22.605], [1.958, 1.634, 22.799], [9.122, 9.63, 20.373], [2.114, 4.568, 20.496], [5.458, 4.355, 22.604], [7.208, 1.953, 24.616], [7.208, 9.644, 24.561], [5.457, 8.35, 24.188], [5.584, 5.58, 18.851], [8.957, 1.634, 22.798], [3.706, 0.517, 23.09], [3.117, 10.226, 17.184], [1.956, 6.883, 22.798], [5.209, 9.449, 20.564], [10.706, 5.768, 23.09], [5.458, 3.102, 24.188], [2.764, 5.442, 13.728], [1.075, 4.692, 10.637], [4.826, 9.799, 16.171], [0.472, 6.11, 16.962], [2.866, 8.748, 11.553], [3.913, 0.43, 13.478], [2.114, 5.215, 9.882], [9.881, 6.716, 16.353], [0.57, 2.81, 18.592], [5.059, 3.455, 16.196], [9.795, 0.328, 16.311], [2.643, 9.771, 10.609], [1.744, 9.987, 15.905], [10.881, 2.523, 17.321], [6.313, 1.869, 14.488], [3.626, 0.395, 21.016], [5.237, 6.367, 16.123], [3.016, 8.703, 14.214], [4.775, 2.728, 17.249], [2.318, 4.329, 16.345], [9.008, 1.552, 14.092], [8.445, 5.693, 11.635], [8.809, 0.38, 18.869], [7.504, 7.52, 13.841], [5.73, 7.896, 19.522], [10.712, 5.746, 12.997], [7.931, 1.249, 11.694]]}, "run_times": ["melt and quench of 2 cells with the learned potential PET-MAD, 64 runs (171 atoms): 2,115 to 7,243 s each on 4 vCPUs (AMD EPYC, Intel Xeon).", "r²SCAN relaxation, 126 runs (171 atoms): 145 to 894 s each on 16 vCPUs (AMD EPYC, Intel Xeon).", "HSE06 single point, 4 runs (171 atoms): 556 to 896 s each on 16 vCPUs (AMD EPYC, Intel Xeon)."]}